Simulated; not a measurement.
{"formula": "Ag6ZnIn3", "space_group": "P2_1/m", "property": "relaxed structure and formation energy", "method": {"name": "r²SCAN", "program": "dft", "known_error": "On alloys and other crystals with few anions or none in our tests, it missed measured formation enthalpies by 0.05 eV per atom and volumes by 1.5% on average. Its competing phases and elements may have used any of our builds. Put on one zero, their energies agreed within 0.13 meV per atom in nine of ten, but about one magnetic run in fifty ended in another state."}, "notes": ["A learned potential took the relaxation's first steps, and DFT finished it. No distortion of lower symmetry was looked for, except any that an order of spins or orbitals brings, so the crystal may be unstable against one.", "The hull is built from a list of measured and predicted phases of these elements, in the same method. Most of those were relaxed by a learned potential and then loosely by DFT, which in a few left the potential's cell as it was.", "In our tests the cohesive energies of 22 transition metals missed by 0.4 eV per atom on average, and a compound carries its elements' errors in proportion.", "The states at the Fermi level are averaged over about 0.1 eV.", "A label such as Ag1 counts that element's sites, in the structure's order.", "The formation energy is relative to fcc Ag, hcp Zn and tetragonal In.", "Our list of phases has no other structure of this formula, so none was compared."], "structure": {"cell": {"a": 8.049, "b": 4.702, "c": 10.485, "beta": 110.57}, "sites": [["Ag", "2e", 0.0024, 0.25, 0.1696], ["Ag", "2e", 0.2257, 0.25, 0.4706], ["Ag", "2e", 0.3997, 0.25, 0.2805], ["Ag", "2e", 0.6045, 0.25, 0.0692], ["Ag", "2e", 0.7979, 0.25, 0.8602], ["Ag", "2e", 0.9753, 0.25, 0.6655], ["Zn", "2e", 0.5992, 0.25, 0.5638], ["In", "2e", 0.1947, 0.25, 0.9728], ["In", "2e", 0.4155, 0.25, 0.7703], ["In", "2e", 0.8254, 0.25, 0.3733]], "relaxed_in": "r²SCAN", "before_relaxation": {"source": "a calculated one from the Alexandria database", "space_group": "P2_1/m", "cell": {"a": 8.164, "b": 4.756, "c": 10.556, "beta": 110.37}, "sites": [["Ag", "2e", 0.0045, 0.25, 0.1689], ["Ag", "2e", 0.2274, 0.25, 0.4685], ["Ag", "2e", 0.4036, 0.25, 0.2786], ["Ag", "2e", 0.6058, 0.25, 0.0691], ["Ag", "2e", 0.7955, 0.25, 0.8608], ["Ag", "2e", 0.9769, 0.25, 0.6681], ["Zn", "2e", 0.5995, 0.25, 0.5642], ["In", "2e", 0.1936, 0.25, 0.9721], ["In", "2e", 0.4125, 0.25, 0.7691], ["In", "2e", 0.8309, 0.25, 0.3762]]}}, "values": {"formation_energy_eV_per_atom": -0.03, "energy_above_hull_meV_per_atom": 27, "cohesive_energy_eV_per_atom": 2.62, "band_gap_eV": 0.0, "states_at_fermi_level_per_eV_per_atom": 0.26, "unenhanced_sommerfeld_coefficient_mJ_per_K2_per_mol_of_atoms": 0.61, "density_g_per_cm3": 9.45, "volume_Å3_per_atom": 18.58, "magnetic_order": "none", "dimensions_of_bonding": 3, "is_polar": false, "nearest_neighbours_Å": {"Ag–Ag": 2.81, "Ag–Zn": 2.82, "Ag–In": 2.87}, "neighbours": {"Ag1": "8 Ag at 2.89 to 3.08 Å and 4 In (2 at 2.93, 1 at 2.95 and 1 at 2.98 Å) [anticuboctahedron]", "Ag2": "5 Ag at 2.81 to 3.34 Å, 3 Zn (1 at 2.82 and 2 at 2.83 Å) and 4 In (3 at 2.97 and 1 at 3.02 Å) [anticuboctahedron]", "Ag3": "5 Ag at 2.81 to 3.19 Å, 3 Zn (1 at 2.84 and 2 at 2.86 Å) and 4 In (2 at 2.93, 1 at 3.06 and 1 at 3.22 Å) [anticuboctahedron]", "Ag4": "7 In at 2.93 to 3.09 Å and 5 Ag at 2.96 to 3.19 Å [anticuboctahedron]", "Ag5": "7 Ag at 2.87 to 3.10 Å, 4 In (1 at 2.89, 2 at 2.92 and 1 at 2.99 Å) and 1 Zn at 2.95 Å [anticuboctahedron]", "Ag6": "1 Zn at 2.83 Å, 5 In at 2.87 to 3.32 Å and 6 Ag (5 at 2.87 to 2.93 and 1 at 3.34 Å) [anticuboctahedron]", "Zn": "8 Ag at 2.82 to 2.95 Å, 2 Zn at 2.89 Å and 2 In at 3.02 and 3.14 Å [anticuboctahedron]", "In1": "11 Ag at 2.92 to 3.09 Å and 1 In at 3.21 Å [anticuboctahedron]", "In2": "8 Ag at 2.89 to 3.32 Å, 1 Zn at 3.02 Å and 3 In (2 at 3.08 and 1 at 3.21 Å) [anticuboctahedron]", "In3": "9 Ag at 2.87 to 3.22 Å, 2 In at 3.08 Å and 1 Zn at 3.14 Å [anticuboctahedron]"}, "lowest_mixture_of_other_formulas": [{"formula": "Ag3In", "space_group": "Pmmn", "share_of_atoms": 0.583, "formation_energy_eV_per_atom": -0.054, "structure_is_by_analogy": true}, {"formula": "AgIn2", "space_group": "Fm-3m", "share_of_atoms": 0.231, "formation_energy_eV_per_atom": -0.066, "structure_is_by_analogy": true}, {"formula": "Ag6Zn7", "space_group": "R-3m", "share_of_atoms": 0.186, "formation_energy_eV_per_atom": -0.052, "structure_is_from": "Alexandria"}], "energy_above_that_mixture_meV_per_atom": 27}, "notes_on_the_results": {"notes": ["The AgIn₂ in the mixture lies 19 meV per atom below a measured form, which is in space group I4/mcm (COD 1509415).", "The relaxed crystal is itself among the listed phases, one from Alexandria.", "No lower state came from starting with parallel spins."]}, "run_times": {"relaxation_and_ground_state": ["The learned potential PET-MAD, first guess at the structure, which DFT may not use (20 atoms): 21 s on 4 vCPUs (AMD EPYC).", "r²SCAN single point, 5 runs (20 atoms): from 22 s (96 k-points, light settings) to 2.4 min (240 k-points) on 4 vCPUs, summing to 4.9 min.", "r²SCAN relaxation (20 atoms, 120 k-points, 4 steps): 58 s on 4 vCPUs (AMD EPYC 9R45).", "r²SCAN relaxation (20 atoms, 240 k-points, 5 steps): 58 s on 16 vCPUs (Intel Xeon 6975P-C).", "r²SCAN single point with band energies (20 atoms, 120 k-points, bands at 204 k-points): 9.7 min on 4 vCPUs (AMD EPYC 7571).", "Together these used 79 vCPU-minutes."]}}